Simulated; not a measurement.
{"formula": "Mg3TaRh4", "space_group": "Pmmm", "property": "surface energy and work function", "of": {"face": "(0 0 1)", "terminations": ["Mg, with Rh at 0.19 Å beneath it as cut", "MgRh, with Mg at 2.10 Å beneath it as cut"]}, "method": {"name": "r²SCAN on a slab", "program": "dft", "known_error": "In our r²SCAN tests, work functions were 0.2 eV too low on average and up to 0.7 (37 faces of 16 crystals), and five elements' mean surface energies within 21% of measurement; compounds' are untested."}, "notes": ["The surface stress is rough: in our test on one face of a metal, it went from 0.8 to 1.9 N/m with the mesh and the thickness.", "The cut breaks 28.7 Mg–Rh (2.63 to 2.79 Å) and 14.3 Mg–Mg (3.04 Å) bonds per nm², for the two new faces together.", "The slab's two sides differ, so its energy and stress are their means, and any pair of numbers is in the order of the terminations.", "The slab is bare and stoichiometric. A learned potential (PET-OMat) chose its cut and starting positions, from which r²SCAN relaxed it, with its middle held. A reconstruction may have been missed, and no other thickness was tried.", "The values leave out spin–orbit coupling."], "values": {"mean_surface_energy_J_per_m2": 1.63, "work_function_eV": [4.04, 4.24], "mean_tensile_surface_stress_averaged_over_directions_N_per_m": 1.0, "outer_atoms_move_out_from_slab_middle_A": [{"Mg": 0.09}, {"Mg": 0.07, "Rh": -0.14}]}, "structure": {"cell": {"a": 3.172, "b": 4.398, "c": 8.669}, "sites": [["Mg", "1a", 0, 0, 0], ["Mg", "2r", 0, 0.5, 0.2425], ["Ta", "1c", 0, 0, 0.5], ["Rh", "1f", 0.5, 0.5, 0], ["Rh", "1h", 0.5, 0.5, 0.5], ["Rh", "2s", 0.5, 0, 0.2646]], "relaxed_in": "r²SCAN", "starting_structure": "a calculated one from the Alexandria database", "slab": {"atoms": 16, "thickness_A": 17.3, "surface_cell": {"a": 3.17, "b": 4.4, "gamma": 90.0}}}, "ground_state": {"method": "r²SCAN", "program": "dft", "energy_above_hull_meV_per_atom": 30, "magnetic_order": "none"}, "notes_on_the_results": {"notes": ["The remaining notes are on the crystal's structure and ground state.", "The crystal lies 30 meV per atom above another structure of this formula, one built by analogy with a form of ThMg₃Rh₄, in space group R-3m."]}, "run_times": {"this_property": ["The learned potential PET-OMat, first guess at the structure, which DFT may not use (8 atoms): 7 s on 4 vCPUs (Intel Xeon).", "The learned potential PET-OMat, screening and relaxations of candidate slabs, 3 runs (at most 112 atoms): from 21 s (1 face) to 87 s (12 faces) on 16 vCPUs (Intel Xeon), summing to 2.3 min.", "r²SCAN relaxation in a fixed cell, 5 runs (cell with vacuum, 4 steps): from 15 s (16 atoms, 108 k-points) to 3.3 min (48 atoms, 24 k-points) on 16 vCPUs, summing to 7.1 min.", "r²SCAN single point, 10 runs: from 7 s (8 atoms, 1,890 k-points) to 70 s (24 atoms, 126 k-points, cell with vacuum) on 16 vCPUs, summing to 6.5 min.", "Together these used 4.3 vCPU-hours.", "These runs were for 5 cuts of its faces together."]}}